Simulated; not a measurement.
{"formula": "Ag2AuSn2", "space_group": "P-1", "property": "optical response and colour of a metal", "method": {"name": "r²SCAN", "program": "dft", "known_error": "In our tests on 21 metals, its reflectance near 633 nm missed the measured one by 4 percentage points in the median, but by 19 to 28 in copper, TiN and AuAl₂, and in an earlier test by 38 in VN."}, "notes": ["The spectrum is that of independent particles, without local fields or spin–orbit coupling. The free electrons' damping isn't calculated, but taken as 0.1 eV. The transitions between bands are smeared by 0.1 eV, and their lifetimes, which would smooth peaks and dips, are left out.", "A reflectance is a flat surface's at normal incidence, and the colour is that of its mirror reflection in daylight. They and ε are means over polarisations. The film is free-standing and has that mean ε, and the sunlight is AM1.5G. The sphere is far smaller than the wavelength, and a value for a range is a mean over photon energy.", "r²SCAN puts the filled d bands of Ag and Au too high, so any transitions from them begin too low, in a true metal by some tenths of an eV.", "The lowest plasmon is taken as the first energy at which ε₁ rises through zero with an ε₂ under 2, or under 5 if that zero is sharp. The strongest peak of energy loss can lie far higher. Over 8 eV ε₁ often grazes zero, so the plasmon can be many eV wide, and another zero could have counted. Its energy hasn't been tested against measurement.", "The remaining notes are on the crystal's structure and ground state.", "The crystal's structure is within 0.1 Å of space group C2/m.", "r²SCAN puts grey tin, the reference for Sn, about 0.1 eV per atom too far below white tin, the metal (against the real difference in Mehl et al., arXiv:2010.07168). So a metal's formation energy can be about 0.1 eV too high for each Sn atom, as our fit to measured intermetallics also finds, with a wide scatter. That changes its energy above the hull only where elemental Sn is a competing phase."], "values": {"unscreened_plasma_energy_of_free_electrons_eV": 6.36, "least_unscreened_plasma_energy_over_polarisations_eV": 5.43, "polarisation_of_plasmon_and_onset": "in the direction in which the crystal conducts best", "lowest_plasmon_eV": 10.6, "interband_onset_eV": null, "reflectance_percent": {"450 nm": 67, "550 nm": 67, "633 nm": 71, "650 nm": 72}, "permittivity_at_633_nm": {"ε1": -15, "ε2": 18}, "interband_ε2": {"0.5 eV": 52, "0.75 eV": 55, "1 eV": 53, "1.25 eV": 32, "1.5 eV": 26, "2 eV": 17, "3 eV": 11, "5 eV": 4.8}, "plasmonic_quality_−ε1/ε2_at_633_nm": 0.81, "colour_CIELAB": {"L*": 86, "a*": 3, "b*": 1, "C*": 3}, "sunlight_absorbed_by_an_opaque_piece_percent": 27, "daylight_through_a_10_nm_film_percent": 24, "width_of_hyperbolic_range_eV": 0.0, "absorption_of_a_small_sphere_in_water_um2_per_um3": {"400 to 700 nm": 15, "700 to 1350 nm": 3.2}, "mean_interband_ε2_from_800_to_2500_nm": 44}, "structure": {"cell": {"a": 4.212, "b": 5.171, "c": 5.62, "alpha": 82.17, "beta": 89.79, "gamma": 65.89}, "sites": [["Ag", "2i", 0.2996, 0.3999, 0.1782], ["Au", "1a", 0, 0, 0], ["Sn", "2i", 0.392, 0.2187, 0.6844]], "relaxed_in": "r²SCAN", "starting_structure": "a calculated one from the Alexandria database"}, "ground_state": {"method": "r²SCAN", "program": "dft", "energy_above_hull_meV_per_atom": 79, "magnetic_order": "none"}, "notes_on_the_results": {"notes": ["The free electrons' plasma energy is 6.36 eV (6.9 at 6° from a, 6.7 at 23° from c and 5.4 at 39° from b). The plasmon is given for light polarised in the direction in which the crystal conducts best. With the transitions between bands, the lowest plasmon lies at 10.60 eV, where that polarisation's ε₁ rises through zero and ε₂, with the free electrons' part, is 1.5.", "Up to 8 eV, the mean ε₂ of the transitions between bands has a local peak of 59 at 0.8 eV. For light polarised in the direction in which the crystal conducts best, the ε₂ of the transitions between bands is already over 1 at 0.3 eV, the lowest energy that is looked at, so no onset is given. A clear window, in which it stays under 1 just above the plasmon, is looked for only where the plasmon lies under 5 eV.", "At 633 nm, by axis, ε is −21 + 18i along c, −16 + 14i along a and −7.1 + 22i perpendicular to the ac plane. Depending on the polarisation, the reflectance runs from 64 to 77%, a contrast of 13 points.", "The absorption of a small sphere of it in water has no strong, clear peak between 0.5 and 5 eV, but rises to 113 μm² per μm³ by 5 eV. The sphere's plasmon needs ε₁ near −3.5 and a small ε₂."]}, "run_times": {"this_property": ["r²SCAN single point with independent-particle optics (5 atoms, 576 k-points, 288-point k-mesh for the optics, 76 bands, k·p interpolation between the k-points): 2.3 min on 4 vCPUs (AMD EPYC)."]}}